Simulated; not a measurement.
{"formula": "Al8SbAs7", "space_group": "F-43m", "property": "large polarons", "method": {"name": "r²SCAN, by Fröhlich's model and Feynman's solution of it, from the band masses, the Born charges and the vibrations at Γ", "program": "dft", "known_error": "In our tests on six simple semiconductors and halides, the electrons' coupling lay within 20% of the value that follows from measurements in five (listed by Devreese, arXiv:cond-mat/0004497) and was half of it in CuCl (whose measured phonon we took from memory), and holes, edges of d or f bands and compounds of Pb, Bi or Po weren't tested."}, "notes": ["Spin–orbit coupling is left out. Where the edge is made of the p, d or f levels of Sb or As, it can change a mass severalfold, and the other values change with the mass.", "Masses are in electron masses, at the polar phonons' energy from each band edge, and α is the Fröhlich coupling. The model leaves out short-range forces, which can trap a carrier whatever its α.", "The remaining notes are on the crystal's structure and ground state.", "The gap in r²SCAN is typically 20 to 30% too narrow, by our tests.", "With spin–orbit coupling a gap in r²SCAN is usually too narrow, so it needn't be nearer the real one than the gap without."], "caution": "Some of these results are doubtful; see the notes after them.", "values": {"electron_frohlich_coupling": 0.191, "electron_polaron_binding_meV": 9.2, "electron_polaron_mass_m_e": 0.28, "hole_frohlich_coupling": 0.266, "hole_polaron_binding_meV": 13, "hole_polaron_mass_m_e": 0.55, "mean_longitudinal_polar_phonon_meV": 48}, "structure": {"cell": {"a": 11.485}, "sites": [["Al", "16e", 0.13, 0.13, 0.13], ["Al", "16e", 0.6246, 0.6246, 0.6246], ["Sb", "4a", 0, 0, 0], ["As", "4b", 0.5, 0.5, 0.5], ["As", "24g", 0.5004, 0.25, 0.25]], "relaxed_in": "r²SCAN", "starting_structure": "an ordered model of a disordered alloy, made by putting other elements into a structure from the Materials Project or the Crystallography Open Database and relaxing it with the learned potential PET-OMat"}, "ground_state": {"method": "r²SCAN", "program": "dft", "energy_above_hull_meV_per_atom": 20, "magnetic_order": "none"}, "notes_on_the_results": {"notes": ["ε∞ is 8.53 and ε₀ is 10.5, and 1/ε∞ − 1/ε₀, as a mean over directions, is 0.0218. The longitudinal polar modes that screen most lie at about 48 meV.", "Electrons: the conductivity mass is 0.27, and α uses ⟨√m⟩² = 0.27. Summed over the polar modes, α is 0.19, and with a mean phonon of 48 meV the length √(ħ/2mω) is 17.1 Å. The polaron is bound by 9.2 meV, and its mass is 0.28.", "Holes: the conductivity mass is 0.52, and α uses ⟨√m⟩² = 0.52, over 3 bands. Summed over the polar modes, α is 0.27, and with a mean phonon of 48 meV the length √(ħ/2mω) is 12.3 Å. The polaron is bound by 12.8 meV, and its mass is 0.55. By direction and band, the masses run from about 0.11 to 2.3 or more, so one mass stands for them only roughly.", "With so narrow a calculated gap, ε∞ and a light band's mass can be far off, and the polarons' values with them."]}, "run_times": {"this_property": ["r²SCAN DFPT Γ-point phonons, permittivity and Born charges with their ground state (16 atoms, 4×4×4 k-mesh, 4×4×4 k-mesh for the density and further k-points of its own for the field's response): 36 s on 16 vCPUs (AMD EPYC).", "r²SCAN single point with band energies (16 atoms, 3×3×3 k-mesh, bands at 49 k-points): 13 s on 16 vCPUs (AMD EPYC).", "Together these used 13 vCPU-minutes."]}}